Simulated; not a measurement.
{"formula": "SrTe", "space_group": "Fm-3m", "property": "the gap in a hybrid made for molecules, with unscreened exchange at long range", "method": {"name": "a long-range corrected hybrid, starting from the crystal as relaxed in r²SCAN+rVV10", "program": "dft", "settings": {"hybrid": "LC-wPBE"}, "run_in": "LC-ωPBE", "as_run": ["The DFT code calculated the crystal as relaxed in r²SCAN+rVV10, with no atom moved, in LC-ωPBE, which has no exact exchange at short range and 100% at long range, on PBE."], "in_general": "CAM-B3LYP (Yanai et al., 2004) and LC-ωPBE (Vydrov and Scuseria, 2006) lack a crystal's screening. Spin–orbit coupling and zero-point motion are left out. Allowing for those, in our tests CAM-B3LYP's gaps were 1 to 3 eV too wide in semiconductors and main-group oxides, and LC-ωPBE's 4 to 5, reaching 5 and 7 with partly filled d shells. CAM-B3LYP was within about 1 eV in alkali halides and alkaline-earth fluorides. The DFT code gives the levels and the moments. Our own scripts find the band edges, taking levels between the k-mesh's points from a like hybrid of shorter range.", "caveats": ["Spin–orbit coupling, which is left out, may narrow this gap. In our tests on 257 tellurides, pooled over methods from PBE and r²SCAN to hybrids and G₀W₀, it took 0.2 eV off the gap in the median, and up to 0.6."]}, "notes": ["The DFT code calculated the crystal as relaxed in r²SCAN+rVV10, with no atom moved, in LC-ωPBE, which has no exact exchange at short range and 100% at long range, on PBE."], "structure": {"cell": {"a": 6.666}, "sites": [["Sr", "4a", 0, 0, 0], ["Te", "4b", 0.5, 0.5, 0.5]], "relaxed_in": "r²SCAN+rVV10", "starting_structure": "a calculated one from the Materials Project"}, "values": {"band_gap_by_LC-ωPBE_in_eV": 6.78}, "notes_on_the_results": {"notes": ["Band gap (LC-ωPBE): 6.78 eV, indirect, from Γ to X. The least direct gap is 7.86 eV, at X. Spin–orbit coupling, which is left out, may narrow this gap. In our tests on 257 tellurides, pooled over methods from PBE and r²SCAN to hybrids and G₀W₀, it took 0.2 eV off the gap in the median, and up to 0.6. r²SCAN+rVV10's own gap is 2.08 eV, and its least direct gap is 2.83 eV."]}, "run_times": {"this_calculation": ["LC-ωPBE single point (2 atoms, 5×5×5 k-mesh): 5 s on 16 vCPUs (AMD EPYC).", "The DFT code, double-range-separated hybrid single point with band energies (2 atoms, 5×5×5 k-mesh, bands at 1 k-point): 8 s on 16 vCPUs (AMD EPYC).", "Together these used 3.5 vCPU-minutes."]}}